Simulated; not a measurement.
{"formula": "CsInP2S7", "space_group": "C2", "property": "effective masses", "method": {"name": "r²SCAN+rVV10 without spin–orbit coupling or phonons, as the bare bands' conductivity masses, averaged over each edge's carriers at 300 K", "program": "The DFT code and BoltzTraP2 26.3.1", "known_error": "In our tests against HSE06 with spin–orbit coupling, r²SCAN's mean masses were 8% off for the electrons of 12 semiconductors and 13% off for the holes of nine, which were mostly too light."}, "notes": ["A carrier's mass is the harmonic mean over directions.", "The distance to the next band is the least at one k-point, among the states within 0.1 eV of the edge.", "Coordinates of k are in the reciprocal axes of the conventional cell.", "The remaining notes are on the crystal's structure and ground state.", "The gap in r²SCAN+rVV10 is typically 20 to 30% too narrow, by our tests."], "structure": {"cell": {"a": 8.836, "b": 9.897, "c": 6.597, "beta": 97.85}, "sites": [["Cs", "2a", 0, 0, 0], ["In", "2b", 0, 0.6021, 0.5], ["P", "4c", 0.195, 0.2579, 0.5875], ["S", "2b", 0, 0.1298, 0.5], ["S", "4c", 0.1332, 0.4193, 0.7453], ["S", "4c", 0.1707, 0.6398, 0.2106], ["S", "4c", 0.2015, 0.7879, 0.6627]], "relaxed_in": "r²SCAN+rVV10", "starting_structure": "a calculated one from the Open Quantum Materials Database"}, "values": {"electron_mass_mₑ": 1.8, "electron_masses_by_direction_mₑ": {"along b": 1.3, "along a": 1.7, "normal to the ab plane": 3.1}, "electron_density_of_states_mass_mₑ": 2.7, "effective_density_of_conduction_states_at_300_K_per_cm3": 1.1e+20, "conduction_bottom_at": "near k = (0.19, 0, −0.24)", "distance_to_the_next_conduction_band_eV": 0.51, "hole_mass_mₑ": 1.7, "hole_masses_by_direction_mₑ": {"along b": 0.89, "at 12° from the normal to the bc plane": 2.0, "at 12° from c": 7.2}, "hole_density_of_states_mass_mₑ": 2.2, "effective_density_of_valence_states_at_300_K_per_cm3": 7.9e+19, "valence_top_at": "Γ", "distance_to_the_next_valence_band_eV": 0.21}, "ground_state": {"method": "r²SCAN+rVV10", "program": "dft", "energy_above_hull_meV_per_atom": 0, "magnetic_order": "none"}, "run_times": {"this_property": ["r²SCAN+rVV10 single point with band energies, 5 runs (11 atoms, 36 k-points): from 10 s (bands at 63 k-points) to 21 s (bands at 320 k-points) on 16 vCPUs (AMD EPYC), summing to 83 s.", "r²SCAN+rVV10 single point with band energies (11 atoms, 36 k-points, bands at 1 k-point): 12 s on 4 vCPUs (AMD EPYC).", "BoltzTraP2, band interpolation and Boltzmann transport (11 atoms, 4 bands, 563 irreducible k-points): 8 s on 4 vCPUs (AMD EPYC).", "Together these used 23 vCPU-minutes."]}}